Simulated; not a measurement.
{"formula": "Li3MnFeO6", "space_group": "C2", "property": "refractive index and optical absorption", "method": {"name": "r²SCAN+U by independent particles, moved to HSE06's gap, without excitons, local fields, phonons or spin–orbit coupling", "program": "dft", "known_error": "We have no test on magnets, and in our tests on 54 other crystals with direct gaps over 1.2 eV, it missed the refractive index measured below the gap by 3% on average."}, "notes": ["In a magnet one shift for all transitions is crude, and those within an ion's own shell, which colour many such crystals, are missing.", "The onsets share the error of HSE06's gap. In our tests on 44 magnetic insulators of 3d metals, HSE06 missed the measured gap, mostly an edge of absorption, by 0.7 eV on average, and was usually too wide.", "Coordinates of k are in the reciprocal axes of the conventional cell.", "The remaining notes are on the crystal's structure and ground state.", "In our tests on oxides, the gap in r²SCAN with a U missed measured ones by 0.5 eV on average, and was about as often too wide as too narrow.", "r²SCAN+U can choose the wrong magnetic order, or give one to a crystal that really has none."], "values": {"refractive_index_at_long_wavelengths": 2.5, "electronic_permittivity": 6.23, "refractive_index_at_589_nm": 2.77, "refractive_index_at_589_nm_by_polarisation": {"perpendicular to the ab plane": 2.47, "along b": 2.89, "along a": 2.93}, "birefringence_at_long_wavelengths": 0.331, "birefringence_at_589_nm": 0.46, "abbe_number": 5.8, "onset_of_direct_absorption_at_1_per_μm_eV": 2.96, "onset_above_band_gap_eV": 0.26, "onset_of_direct_absorption_at_10_per_μm_eV": 3.04, "direct_absorption_at_589_nm_per_μm": 0, "efficiency_of_an_ideal_solar_cell_0.5_μm_thick_by_direct_absorption_percent": 4.6}, "structure": {"cell": {"a": 4.837, "b": 8.581, "c": 5, "beta": 107.56}, "sites": [["Li", "2a", 0, 0, 0], ["Li", "2a", 0, 0.3197, 0], ["Li", "2b", 0, 0.1655, 0.5], ["Mn", "2b", 0, 0.5011, 0.5], ["Fe", "2b", 0, 0.8283, 0.5], ["O", "4c", 0.2169, 0.6677, 0.7126], ["O", "4c", 0.2423, 0.9775, 0.7188], ["O", "4c", 0.2509, 0.8494, 0.2833]], "relaxed_in": "r²SCAN+U (U = 1.7 eV on Mn and 2.5 eV on Fe)", "starting_structure": "a calculated one from the Open Quantum Materials Database"}, "ground_state": {"method": "r²SCAN+U", "program": "dft", "energy_above_hull_meV_per_atom": 68, "magnetic_order": "ferrimagnetic"}, "notes_on_the_results": {"notes": ["Every transition is moved up by 0.99 eV, which makes the least direct gap 2.94 eV, as in HSE06. The band gap in HSE06 is 2.70 eV, and without a phonon or the flip of a spin nothing is absorbed between the two.", "The transition across r²SCAN+U's least direct gap, at a point near k = (0.34, 0.01, −0.13), is weak: its Kane energy 2|p|²/m is 0.30 eV, as a mean over polarisations. The first transition at that point whose mean Kane energy is 1 eV or more lies 2.21 eV higher. But absorption is strong just above that gap, so the transition across the least direct gap doesn't describe the edge.", "The polarisations' onsets lie close together: their spread, from where one reaches 1 per μm to where all do, is 0.05 eV.", "Up to 10 eV, the mean ε₂, smoothed by 0.1 eV, has peaks of 13 at 3.4 eV, 7.2 at 5.6 eV and 7.8 at 6.6 eV.", "Sunlight (AM1.5G) offers 4.0 mA/cm² above the band gap of 2.70 eV, of which a film 500 nm thick on a mirror, with no reflection at its front, absorbs 2.1 by direct transitions. With only the radiative loss of a perfect absorber with that gap, a film's efficiency would be 4.6%."]}, "run_times": {"this_property": ["HSE06 single point with band energies (11 atoms, 80 k-points, bands at 10 k-points, spin-polarised): 55 s on 16 vCPUs (Intel Xeon).", "r²SCAN+U single point with independent-particle optics (11 atoms, 8×8×8 k-mesh, 74 bands, k·p interpolation between the k-points, spin-polarised): 68 s on 16 vCPUs (Intel Xeon).", "r²SCAN+U single point with independent-particle optics (11 atoms, 8×8×8 k-mesh, 1 k-point for the optics, 25 empty bands, spin-polarised): 44 s on 16 vCPUs (Intel Xeon).", "Together these used 45 vCPU-minutes."]}}